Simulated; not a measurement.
{"material": "amorphous Y₂O₃", "defect": "Gd in place of Y", "method": "These results are calculated by density functional theory, in the hybrid HSE06 unless a key names another functional. The film is modelled by 6 periodic cells, with no surface, which were chosen from 12 for a low energy and a wide gap. First the learned potential PET-MAD-S 1.6 quenched them from the melt at about 600 K/ps, with springs to keep hot anions from pairing. r²SCAN then aged each by keeping whichever of over 100 local disturbances lowered it, and r²SCAN+rVV10 relaxed it to zero stress. Plain r²SCAN then relaxed its atoms once more. Each site is a random Y atom of a cell. The film only relaxes about the defect, and isn't melted or annealed with it, so an impurity that was there during growth may be bonded otherwise. Our plane-wave PAW DFT code relaxed each charge at fixed volume and spin, first in r²SCAN (500 eV) from distorted starts and from the neighbouring charges' structures, and then in HSE06 (450 eV) from the best of those, at the k-point (¼, ¼, ¼), with Γ too for the band edges. Spin–orbit coupling and zero-point motion are left out. Charged cells have Kumagai and Oba's correction, and vertical levels that of Gake et al., both in our own code, with the film's dielectric constants from perturbation theory in r²SCAN, at Γ in one to three of its cells.", "known_error": "In our tests, mostly on vacancies, H and main-group guests in oxides and nitrides, a site's thermodynamic level in HSE06 moved by 0.05 eV in VASP at the same structures (root mean square), by 0.2 in a cell four times as large, and by 0.2 with 60% more starts, which moved a mean of six sites by 0.1. Most hardly moved, and a few by 1 eV or more. Those starts moved HSE06's vertical levels by 0.4 eV, and formation energies in both HSE06 and r²SCAN by 0.2, apart from two sites in Si₃N₄. Where we compared them, HSE06's gaps of such cells lay from about 1.5 eV under measured ones (SiO₂ and AlN) to about 1 over (Nb₂O₅), so whether a level near an edge is in a real film's gap isn't settled.", "check_against_measurements": "In HSE06, eleven vertical levels in amorphous oxides were 0.9 eV from measured absorption, photoemission and detrapping energies (root mean square), which misses our bar of 0.6, though an absorption also has the attraction that these leave out. The error in a change was 1.2 eV, against 2.1 for predicting none. HSE06's thermodynamic levels in two silicate glasses failed against redox potentials in melts: under 80% of pairs were in order, and changes were worse than predicting none. A melt compensates each charge and these cells don't, and the errors follow the defect's charge, by about 1 eV for each unit.", "warnings": ["Where a relaxed state has an unpaired hole on the film's anions, its spin was only tried parallel to the 4f shell's."], "definitions": "A level is the Fermi level at which two relaxed charges are equal in energy, whatever barrier lies between them. A vertical level keeps the atoms of its first charge, and has no attraction between electron and hole. Each method's edges are its own highest filled and lowest empty levels of the same cell with nothing added. They can be tail states, and they and the film's own traps can lie on the miscoordinated atoms that a fast quench leaves. U is the level at which a charge gains an electron less that at which it loses one. It is given only at sites where every carrier is on or beside the defect, and the spin on the Gd changes in both steps with no bond between anions made or broken, so its mean needn't be the difference of the mean levels. A carrier counts as spread if under about half of it lies in a sphere of 15 atoms' volume. So small a cell can't hold a shallow, hydrogen-like state. A state with no unpaired electron is spin-restricted. Each method has its own state of each charge, which is the lowest that it found, except that one with a spread carrier has to be 0.7 eV lower to count, and one with a carrier trapped elsewhere 0.5 eV. Charges that weren't tried can be lower, as the film itself can trap further carriers. A bond is any contact within 0.45 Å of the covalent radii's sum that no third atom bridges at over 80°. Formation energies have the Fermi level at the method's own valence edge, and exchange atoms with hcp Gd and hcp Y. They leave out what the glass itself gained, where undoing the defect shows a gain. If the Gd held all the change, its formal valence would be the charge plus 3. An atom's spin or share is that in its Voronoi cell.", "charges_tried": ["+1", "0", "−1"], "site": "4 of 6", "place_angstrom": [8.01, 1.88, 3.8], "bonds_of_the_Y_that_was_there_in_r2scan": "O at 2.19, O at 2.30, O at 2.36, O at 2.38, O at 2.41, O at 2.44 Å", "the_host_cells_atoms_by_number_of_bonds_in_r2scan": {"O": {"3": 7, "4": 48, "5": 8}, "Y": {"5": 6, "6": 29, "7": 7}}, "structure_before_relaxing_made_from_the_r2scan_host": {"lattice_angstrom": [[11.594, -0.158, -0.03], [-0.158, 11.712, -0.091], [-0.03, -0.091, 11.628]], "positions_angstrom": {"O1": [4.39, 6.68, 3.9], "O2": [10.88, 5.79, 2.07], "O3": [1.93, 5.05, 7.48], "O4": [9.68, 0.1, 11.37], "O5": [0.72, 8.98, 9.62], "O6": [5.37, 1.79, 9.56], "O7": [0.29, 10.9, 3.52], "O8": [0.18, 8.76, 1.19], "O9": [7.73, 2.77, 11.01], "O10": [10.01, 2.57, 5.03], "O11": [1.14, 5.57, 4.32], "O12": [6.66, 1.87, 1.87], "O13": [0.48, 2.6, 2.66], "O14": [7.68, 0.02, 6.76], "O15": [8.54, 6.79, 9.41], "O16": [3.58, 3.66, 2.06], "O17": [2.38, 5.71, 10.26], "O18": [1.54, 11.53, 9.18], "O19": [6.56, 8.72, 9.88], "O20": [8.72, 8.84, 0.97], "O21": [1.76, 1.7, 5.58], "O22": [1.97, 10.77, 6.44], "O23": [4.76, 10.24, 6.23], "O24": [10.82, 11.15, 5.95], "O25": [6.28, 10.77, 0.53], "O26": [9.21, 3.2, 2.23], "O27": [9.63, 9.56, 9.36], "O28": [0.84, 0.33, 0.73], "O29": [6.23, 0.5, 4.26], "O30": [7.48, 0.05, 9.66], "O31": [5.68, 4.64, 11.5], "O32": [7.42, 6.74, 3.65], "O33": [5.56, 7.8, 0.81], "O34": [5.82, 6.02, 9.13], "O35": [4.19, 10.88, 9.27], "O36": [10.77, 8.25, 3.87], "O37": [3.43, 8.11, 9.63], "O38": [5.31, 9.52, 3.33], "O39": [3.22, 0.29, 3.03], "O40": [2.27, 8.83, 3.68], "O41": [8.28, 9.53, 3.79], "O42": [7.39, 3.72, 4.83], "O43": [11.19, 6.35, 10.61], "O44": [7.76, 6.03, 6.47], "O45": [10.81, 8.04, 6.69], "O46": [4.17, 4.03, 8.59], "O47": [10.67, 3.0, 10.52], "O48": [2.32, 2.97, 11.19], "O49": [10.62, 0.36, 8.65], "O50": [9.75, 0.49, 2.88], "O51": [7.94, 8.93, 6.53], "O52": [10.19, 5.5, 5.2], "O53": [8.29, 3.45, 8.44], "O54": [8.42, 5.64, 0.22], "O55": [2.51, 6.45, 1.53], "O56": [10.79, 5.18, 8.13], "O57": [5.07, 7.06, 6.66], "O58": [4.27, 4.22, 5.29], "O59": [1.73, 2.42, 8.47], "O60": [4.15, 0.89, 0.37], "O61": [2.11, 7.94, 6.68], "O62": [3.02, 9.3, 0.65], "O63": [4.23, 1.31, 7.05], "Y64": [3.68, 6.21, 8.37], "Y65": [5.33, 0.02, 2.38], "Y66": [9.11, 1.6, 9.6], "Y67": [3.55, 0.23, 5.35], "Y68": [3.92, 8.02, 2.21], "Y69": [0.77, 7.26, 2.89], "Y70": [1.0, 4.16, 9.49], "Y71": [9.22, 10.59, 7.34], "Y72": [4.72, 9.48, 10.86], "Y73": [3.13, 3.23, 6.86], "Y74": [3.54, 4.79, 0.21], "Y75": [6.14, 3.82, 9.36], "Y76": [6.92, 7.51, 7.88], "Y77": [3.85, 8.34, 5.41], "Y78": [7.03, 8.42, 2.4], "Y79": [6.1, 5.54, 5.08], "Y80": [0.47, 6.19, 6.41], "Y81": [2.49, 9.68, 8.36], "Y82": [11.37, 10.82, 10.29], "Y83": [10.52, 1.73, 1.11], "Y84": [9.99, 10.01, 2.58], "Y85": [6.73, 6.69, 10.93], "Y86": [9.45, 4.77, 9.9], "Y87": [1.67, 7.62, 11.09], "Y88": [0.85, 0.73, 7.45], "Y89": [3.23, 1.34, 9.87], "Y90": [10.04, 7.06, 0.66], "Y91": [11.47, 1.03, 4.34], "Y92": [8.06, 10.09, 10.83], "Y93": [10.78, 4.19, 3.5], "Y94": [0.48, 9.55, 5.36], "Y95": [1.67, 10.49, 1.93], "Y96": [2.44, 1.93, 1.51], "Y97": [6.29, 1.05, 11.37], "Y98": [8.94, 4.13, 6.38], "Y99": [6.71, 10.37, 5.14], "Y100": [7.39, 3.91, 1.21], "Y101": [3.11, 4.91, 3.69], "Y102": [10.52, 7.62, 8.84], "Y103": [9.03, 7.47, 5.1], "Y104": [5.82, 0.15, 8.03], "Gd105": [8.01, 1.88, 3.8]}}, "gap_in_hse06_ev": 5.15, "gap_in_r2scan_ev": 4.18, "levels": [{"charges": "+1/0", "above_valence_edge_in_hse06_ev": 0.72, "below_conduction_edge_in_hse06_ev": 4.43, "above_valence_edge_in_r2scan_ev": -0.04, "notes_on_hse06": ["Here the spin changes on the atoms beside the Gd, and hardly on the Gd itself."]}, {"charges": "0/−1", "above_valence_edge_in_hse06_ev": 4.82, "below_conduction_edge_in_hse06_ev": 0.33, "above_valence_edge_in_r2scan_ev": 4.02, "notes_on_hse06": ["Here a carrier lies mainly on the film's atoms beyond the defect's first neighbours at charge −1, in a trap that the film has anyway or that the defect made."]}], "vertical_levels": [{"from_charge": "+1", "to_charge": "0", "above_valence_edge_in_hse06_ev": 2.28, "below_conduction_edge_in_hse06_ev": 2.87}], "states_in_hse06": [{"charge": "+1", "unpaired_electrons": 8, "carriers": "on or beside the defect", "lowest_of_the_charges_tried_at_fermi_levels": "below 0.72 eV", "formation_energy_in_r2scan_ev": 0.24, "correction_included_in_hse06_ev": 0.15, "bonds_of_the_added_Gd": "O at 2.26, O at 2.28, O at 2.35, O at 2.37, O at 2.41, O at 2.46 Å", "atoms_with_most_spin": [{"atom": "Gd105", "spin": 6.98}, {"atom": "O42", "spin": 0.94, "from_the_added_atom_angstrom": 2.4, "bonds": "Y at 2.37, Gd at 2.41, Y at 2.57 Å"}], "other_minima": [{"uncorrected_energy_over_this_in_hse06_ev": -0.15, "unpaired_electrons": 8, "carriers": "some trapped elsewhere in the film"}, {"uncorrected_energy_over_this_in_hse06_ev": 0.28, "unpaired_electrons": 8}], "unpaired_electrons_tried_in_either_method": [8], "starts": {"HSE06": 4, "r²SCAN": 10}, "largest_force_ev_per_angstrom": 0.027, "relaxed_positions_of_atoms_that_moved_over_0.15_angstrom": {"O42": [7.3, 3.77, 4.7], "O46": [4.27, 4.11, 8.42], "O56": [10.71, 5.09, 8.03], "O63": [4.32, 1.34, 6.9], "Y79": [6.01, 5.71, 5.13], "Y98": [9.08, 4.21, 6.51], "Gd105": [8.08, 1.73, 3.68]}}, {"charge": "0", "unpaired_electrons": 7, "carriers": "on or beside the defect", "lowest_of_the_charges_tried_at_fermi_levels": "above 0.72 eV and below 4.82 eV", "formation_energy_in_r2scan_ev": 0.2, "bonds_of_the_added_Gd": "O at 2.21, O at 2.30, O at 2.39, O at 2.42, O at 2.47, O at 2.48 Å", "atoms_with_most_spin": [{"atom": "Gd105", "spin": 6.99}], "unpaired_electrons_tried_in_either_method": [7], "starts": {"HSE06": 1, "r²SCAN": 11}, "largest_force_ev_per_angstrom": 0.039, "relaxed_positions_of_atoms_that_moved_over_0.15_angstrom": {"O46": [4.26, 4.08, 8.45]}}, {"charge": "−1", "unpaired_electrons": 8, "carriers": "some trapped elsewhere in the film", "lowest_of_the_charges_tried_at_fermi_levels": "above 4.82 eV", "formation_energy_in_r2scan_ev": 4.22, "correction_included_in_hse06_ev": 0.04, "bonds_of_the_added_Gd": "O at 2.18, O at 2.36, O at 2.40, O at 2.41, O at 2.50, O at 2.53 Å", "atoms_with_most_spin": [{"atom": "Gd105", "spin": 7.0}, {"atom": "Y100", "spin": 0.24, "from_the_added_atom_angstrom": 3.4, "bonds": "O at 2.19, O at 2.22, O at 2.26, O at 2.29, O at 2.30 Å"}, {"atom": "Y79", "spin": 0.14, "from_the_added_atom_angstrom": 4.2, "bonds": "O at 2.23, O at 2.27, O at 2.27, O at 2.28, O at 2.40, O at 2.57 Å"}], "unpaired_electrons_tried_in_either_method": [8], "starts": {"HSE06": 3, "r²SCAN": 11}, "largest_force_ev_per_angstrom": 0.011, "relaxed_positions_of_atoms_that_moved_over_0.15_angstrom": {"O16": [3.34, 3.6, 2.06], "O29": [6.06, 0.5, 4.26], "O42": [7.39, 3.69, 5.01]}}]}